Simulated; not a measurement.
{"formula": "YSc2ZrAs4", "space_group": "P2/m", "property": "orbital make-up of the electronic states", "method": {"name": "r²SCAN, with Löwdin's projections of the states", "program": "our DFT code", "known_error": "In our tests on 61 crystals, our DFT code and VASP agreed within 0.05 eV on a centre and 1 point on a share nine times in ten, but another choice of orbitals often changes a share by 10 to 60% of itself, and typically moves a centre by 0.1 eV, or by 0.3 for an early metal's d and 0.7 for a metal's p."}, "notes": ["Our DFT code projects the states on free atoms' orbitals, made orthogonal by Löwdin's method, and our own script averages over energy, so counts and shares are approximate.", "A shell's centre is the mean energy of the middle 80% of its filled states, over all its element's atoms, and its marks are the means around their 10% and 90% points. Its count includes its share of the bonds, so a formally empty shell has one too.", "Energies are from the Fermi level, and states are counted down to −17 eV. A shell may have gaps between its marks, so its centre is a mean and needn't be a level. Weight in a distant band can pull a mark far out, and the centre too.", "Densities of states are of both spins, and are converged to about 5%, except beside narrow peaks and in dips. Those at the Fermi level are averaged over about 0.1 eV, so beside a steep edge they take in its tail.", "The rest of the states lies in shells that aren't named, such as most elements' outer s, or in no orbital, as between the atoms. Most metals' empty p shells aren't projected on, so their neighbours' counts and shares take in part of that weight.", "The d shells of Y and Sc are wide enough to take in part of the neighbours' states, so their weight in the filled states and at the Fermi level can be too high."], "values": {"filled_shells": {"Y 4d": {"electrons_per_atom": 2.1, "centre_eV": null, "lower_mark_eV": null, "upper_mark_eV": -1.4}, "Sc 3d": {"electrons_per_atom": 1.8, "centre_eV": -2.91, "lower_mark_eV": null, "upper_mark_eV": -1.1}, "Zr 4d": {"electrons_per_atom": 2.9, "centre_eV": null, "lower_mark_eV": null, "upper_mark_eV": -0.9}, "As 4s": {"electrons_per_atom": 1.6, "centre_eV": -11.27, "lower_mark_eV": -11.9, "upper_mark_eV": -10.3}, "As 4p": {"electrons_per_atom": 4.0, "centre_eV": -3.23, "lower_mark_eV": -4.7, "upper_mark_eV": -1.9}}, "states_at_the_fermi_level_per_eV_per_atom": 0.23, "mean_states_per_eV_per_atom_in_ranges_from_the_fermi_level": {"−1.5 to 0 eV": 0.15, "−0.3 to 0 eV": 0.2, "0 to 0.3 eV": 0.32, "0 to 1.5 eV": 0.56}, "shares_at_the_fermi_level_percent": {"Zr 4d": 34, "Sc 3d": 32, "As 4p": 17, "Y 4d": 12, "As 4s": 1, "the rest": 4}, "states_at_the_fermi_level_per_eV_per_atom_of_its_element": {"Y 4d": 0.23, "Sc 3d": 0.29, "Zr 4d": 0.62, "As 4s": 0.003, "As 4p": 0.08}}, "structure": {"cell": {"a": 6.781, "b": 3.925, "c": 6.807, "beta": 109.36}, "sites": [["Y", "1a", 0, 0, 0], ["Sc", "1e", 0.5, 0.5, 0], ["Sc", "1g", 0.5, 0, 0.5], ["Zr", "1f", 0, 0.5, 0.5], ["As", "2m", 0.2551, 0, 0.7447], ["As", "2n", 0.2601, 0.5, 0.2608]], "relaxed_in": "r²SCAN", "starting_structure": "a calculated one from the Alexandria database"}, "ground_state": {"method": "r²SCAN", "program": "our DFT code", "energy_above_hull_meV_per_atom": 20, "magnetic_order": "none"}, "notes_on_the_results": {"notes": ["Part of Y 4d lies far down, among the s bands, which pull its lower mark down to −10.2 eV, and can pull its centre too, which comes out at −3.66 eV, so neither is given as a value.", "Part of Zr 4d lies far down, among the s bands, which pull its lower mark down to −7.8 eV, and can pull its centre too, which comes out at −3.20 eV, so neither is given as a value.", "Part of Sc 3d lies far down, among the s bands, which pull its lower mark down to −7.7 eV, so that isn't given as a value.", "Within 1.5 eV of the Fermi level the density of states, per eV and atom and averaged over about 0.1 eV, is highest (1.04) at the upper end of that range. Within 1.5 eV of the Fermi level it is lowest (0.10) at −0.90 eV."]}, "run_times": {"this_property": ["Our DFT code, r²SCAN single point with density of states (8 atoms, 324 k-points, 1,870-point k-mesh for the density of states): 31 s on 16 vCPUs (AMD EPYC)."]}}